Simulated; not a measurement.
{"series": "dissociative adsorption, as the face changes (reaction: SiH₂Cl₂(g) → SiH₂Cl* + Cl*; crystal: 4H-SiC; cover of the other sites: H; site: an atom of a step's edge and a top atom bonded to it)", "what_changes": "the face", "about": "These values are gathered from the members' own records, and the series may have further members that aren't given here. A pair of members is compared in the methods that have both. The methods disagree on it if two put it in opposite orders, each by more than any stated margin, and it's otherwise too close to tell if one is within that margin. Signs are counted likewise. A percentage is null where the mean size is within the margin. Agreement between methods doesn't show that they're right.", "quantities": [{"quantity": "the adsorption energy, in eV", "methods_and_checks": ["Plane-wave PAW DFT on slabs in the DFT code, with no zero-point terms. A learned potential proposed the structures, r²SCAN+rVV10 converged them, and any other method is a single point on those. This sort of step missed our check against measurements. Against 3 measured activation energies of hydrides' and HCl's sticking on Si(001) and Ge(001), with zero-point terms added and the lowest of our mechanisms for each, r²SCAN+rVV10 was off by 0.33 eV on average (98% of their mean size), and too low in each. On the same structures the error was 0.26 eV (77%) in HSE06-D3(BJ), 0.21 eV (62%) in rev-vdW-DF2, 0.19 eV (57%) in RPBE. An apparent activation energy of sticking is only a rough measure of the saddle's energy from the gas. RPBE has no dispersion term, so can put a state that dispersion binds, as it does a large adsorbed molecule, far too high. The methods' agreement is therefore also counted without it."], "members": [{"member": "(000-1) with bilayer steps, at an atom of a step's edge and a top atom bonded to it (bare Si and bare C)", "r²SCAN+rVV10": -0.49, "HSE06-D3(BJ)": -0.68, "rev-vdW-DF2": -0.47, "RPBE": 0.21, "ωB97M-V": -0.56}, {"member": "(0001) with bilayer steps, at an atom of a step's edge and a top atom bonded to it (bare C and bare Si)", "r²SCAN+rVV10": -0.66, "HSE06-D3(BJ)": -0.82, "rev-vdW-DF2": -0.61, "RPBE": 0.13, "ωB97M-V": -0.78}], "agreement": {"margin": 0.03, "all methods but RPBE": {"on_each_member's_sign": {"agree": 2, "disagree": 0}, "on_each_pair's_order": {"agree": 1, "disagree": 0}}, "all methods": {"on_each_member's_sign": {"agree": 0, "disagree": 2}, "on_each_pair's_order": {"agree": 1, "disagree": 0}}, "HSE06-D3(BJ) against r²SCAN+rVV10": {"on_each_member's_sign": {"agree": 2, "disagree": 0}, "on_each_pair's_order": {"agree": 1, "disagree": 0}, "mean_difference": -0.175, "mean_absolute_difference_as_percent_of_the_mean_size": 30.4, "mean_absolute_difference_in_changes_between_members_as_percent_of_their_mean_size": 17.6}, "rev-vdW-DF2 against r²SCAN+rVV10": {"on_each_member's_sign": {"agree": 2, "disagree": 0}, "on_each_pair's_order": {"agree": 1, "disagree": 0}, "mean_difference": 0.035, "mean_absolute_difference_as_percent_of_the_mean_size": 6.1, "mean_absolute_difference_in_changes_between_members_as_percent_of_their_mean_size": 17.6}, "ωB97M-V against r²SCAN+rVV10": {"on_each_member's_sign": {"agree": 2, "disagree": 0}, "on_each_pair's_order": {"agree": 1, "disagree": 0}, "mean_difference": -0.095, "mean_absolute_difference_as_percent_of_the_mean_size": 16.5, "mean_absolute_difference_in_changes_between_members_as_percent_of_their_mean_size": 29.4}, "RPBE against r²SCAN+rVV10": {"on_each_member's_sign": {"agree": 0, "disagree": 2}, "on_each_pair's_order": {"agree": 1, "disagree": 0}, "mean_difference": 0.745, "mean_absolute_difference_as_percent_of_the_mean_size": 129.6, "mean_absolute_difference_in_changes_between_members_as_percent_of_their_mean_size": 52.9}}}, {"quantity": "the reaction energy, in eV", "methods_and_checks": ["Plane-wave PAW DFT on slabs in the DFT code, with no zero-point terms. A learned potential proposed the structures, r²SCAN+rVV10 converged them, and any other method is a single point on those. This sort of step missed our check against measurements. Against 3 measured activation energies of hydrides' and HCl's sticking on Si(001) and Ge(001), with zero-point terms added and the lowest of our mechanisms for each, r²SCAN+rVV10 was off by 0.33 eV on average (98% of their mean size), and too low in each. On the same structures the error was 0.26 eV (77%) in HSE06-D3(BJ), 0.21 eV (62%) in rev-vdW-DF2, 0.19 eV (57%) in RPBE. An apparent activation energy of sticking is only a rough measure of the saddle's energy from the gas. RPBE has no dispersion term, so can put a state that dispersion binds, as it does a large adsorbed molecule, far too high. The methods' agreement is therefore also counted without it."], "members": [{"member": "(000-1) with bilayer steps, at an atom of a step's edge and a top atom bonded to it (bare Si and bare C)", "r²SCAN+rVV10": -3.37, "HSE06-D3(BJ)": -3.65, "rev-vdW-DF2": -3.19, "RPBE": -2.16, "ωB97M-V": -3.58}, {"member": "(0001) with bilayer steps, at an atom of a step's edge and a top atom bonded to it (bare C and bare Si)", "r²SCAN+rVV10": -2.78, "HSE06-D3(BJ)": -3.1, "rev-vdW-DF2": -2.62, "RPBE": -1.55, "ωB97M-V": -2.99}], "agreement": {"margin": 0.03, "all methods but RPBE": {"on_each_member's_sign": {"agree": 2, "disagree": 0}, "on_each_pair's_order": {"agree": 1, "disagree": 0}}, "all methods": {"on_each_member's_sign": {"agree": 2, "disagree": 0}, "on_each_pair's_order": {"agree": 1, "disagree": 0}}, "HSE06-D3(BJ) against r²SCAN+rVV10": {"on_each_member's_sign": {"agree": 2, "disagree": 0}, "on_each_pair's_order": {"agree": 1, "disagree": 0}, "mean_difference": -0.3, "mean_absolute_difference_as_percent_of_the_mean_size": 9.8, "mean_absolute_difference_in_changes_between_members_as_percent_of_their_mean_size": 6.8}, "rev-vdW-DF2 against r²SCAN+rVV10": {"on_each_member's_sign": {"agree": 2, "disagree": 0}, "on_each_pair's_order": {"agree": 1, "disagree": 0}, "mean_difference": 0.17, "mean_absolute_difference_as_percent_of_the_mean_size": 5.5, "mean_absolute_difference_in_changes_between_members_as_percent_of_their_mean_size": 3.4}, "ωB97M-V against r²SCAN+rVV10": {"on_each_member's_sign": {"agree": 2, "disagree": 0}, "on_each_pair's_order": {"agree": 1, "disagree": 0}, "mean_difference": -0.21, "mean_absolute_difference_as_percent_of_the_mean_size": 6.8, "mean_absolute_difference_in_changes_between_members_as_percent_of_their_mean_size": 0.0}, "RPBE against r²SCAN+rVV10": {"on_each_member's_sign": {"agree": 2, "disagree": 0}, "on_each_pair's_order": {"agree": 1, "disagree": 0}, "mean_difference": 1.22, "mean_absolute_difference_as_percent_of_the_mean_size": 39.7, "mean_absolute_difference_in_changes_between_members_as_percent_of_their_mean_size": 3.4}}}]}